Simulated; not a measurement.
{"formula": "Cd", "space_group": "P6_3/mmc", "property": "Bader charges", "method": {"name": "r²SCAN, with Bader's analysis of the density", "program": "our DFT code", "known_error": "In our tests on over 100 crystals, our DFT code's and VASP's mean charges of an element differed by 0.01 e in the median, and by about 0.3 e at most, in perchlorates, where our DFT code's match a calculation with all the electrons."}, "notes": ["A Bader charge is not an oxidation state: in a salt it's usually smaller, and in an alloy it also counts how the atoms share the space.", "Our own script averages the atoms' charges, and gives any maximum of the density on a bond between two like atoms of a non-metal or metalloid to those atoms.", "Electrons between the atoms, as in an electride, count as an atom's unless the density has a maximum there."], "structure": {"cell": {"a": 2.956, "c": 5.846}, "sites": [["Cd", "2c", "1/3", "2/3", 0.25]], "relaxed_in": "r²SCAN", "starting_structure": "a measured one from the Crystallography Open Database"}, "values": {"mean_charges_e": {"Cd": 0.0}, "mean_basin_volumes_Å3": {"Cd": 22.1}}, "ground_state": {"method": "r²SCAN", "program": "our DFT code", "energy_above_hull_meV_per_atom": 0, "magnetic_order": "none"}, "run_times": {"this_property": ["Our DFT code, r²SCAN single point with Bader charges (2 atoms, 5,819 k-points): 8 s on 4 vCPUs (AMD EPYC)."]}}